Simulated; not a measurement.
{"material": "amorphous Sc₀.₈Y₀.₂O₁.₅ on InGaAs₂", "family": "amorphous insulators on silicon, germanium and other cubic channels", "design": {"channel": "InGaAs2", "host": "Sc", "guest": "Y", "share": 0.2, "nitrogen": 0}, "what": "one periodic stack of amorphous Sc₀.₈Y₀.₂O₁.₅ and InGaAs₂(001), with two interfaces", "formula": "Ga24In24Sc48Y12As40O102", "method": "A stack is periodic, with two abrupt interfaces on InGaAs₂(001), and has no native oxide, interlayer, hydrogen or fixed charge. Both of the channel's faces end in Ga and In. The insulator has just enough extra anions to take the electrons of the faces' cut bonds. The channel is an unstrained, ordered cell of eight atoms, and not a random alloy. The insulator was melted and quenched between the faces by the learned potential PET-MAD, with every mass set to 25 u, under restraints that keep the channel whole, its back bonds free of anions, the anions apart and the film unpolarised. Then r²SCAN relaxed it for up to about eight steps at one k-point, with the channel's inner planes held, and lined up the two sides by the potentials at their atoms. The insulator's edges are medians over 6 cells of the glass alone, which PET-MAD quenched and r²SCAN relaxed. They are from PBE0 with 1/ε∞ of exact exchange, in one snapshot of PET-MAD's zero-point and 300 K vibrations. The channel's edges are HSE06's at r²SCAN's lattice, with the valence edge raised as spin–orbit coupling raises r²SCAN's. The code is our DFT code, but for the channel's lattice and spin–orbit shift and the glass's ε∞, which are VASP's.", "check_against_measurements": {"summary": "This method failed its check, against internal photoemission from one group on 12 channels and photoemission from seven groups on silicon. Between channels, a change in the insulator's conduction edge over the channel's valence edge was 0.68 eV off (root mean square), where 0.5 was allowed and predicting no change gives 0.70. A change of insulator was 0.69 eV off for electrons, against 0.64, and 0.87 for holes, against 0.92. Without silica, both were about twice as far off as predicting no change. Against internal photoemission, the conduction edges of insulators other than silica lay 0.5 eV too low on silicon, on average, and 0.5 eV too high on germanium. Barriers for holes were 0.7 eV too high on average, and Al₂O₃'s and HfO₂'s on silicon 0.9 to 2.3 eV too high. Nine of the alloy channels weren't compared, SiGe among them. The channel's gap, which the barrier for electrons subtracts, is unchecked, as are the density, the permittivity and the bonds.", "properties": {}}, "caveats": ["The potential feels no long-range field, and it sets where the ions near the interface end up, and so the interface's dipole. Melting eight pairs again in r²SCAN moved their mean barriers by up to 0.7 eV, and the standard errors leave that out.", "A stack has a gap if r²SCAN gives it over 0.3 eV at its one k-point. The others are averaged in, and the mean is unsound if they are the majority.", "By our own rule, a cell is partly crystallised if its cations' strongest Bragg peak is over half a perfect crystal's. Glassy ones have 0.15 to 0.4 of it, and some lie between.", "The hybrid's gaps of these glasses can miss those of real films by about 2 eV either way. Silica's is 9.9 eV against a measured 8.9 (Afanas'ev and Stesmans, 2000)."], "this_stack": {"electron_barrier_ev": 2.781, "hole_barrier_ev": 2.653, "r2scan_gap_at_one_k_point_ev": 1.461}, "mean_of_all_stacks": {"electron_barrier_ev": 2.884, "hole_barrier_ev": 2.551, "percent_with_a_gap": 100.0}, "partly_crystallised": false, "strongest_bragg_peak_of_the_cations": 0.215, "mean_atom_of_the_channel_faces": {"bonds_to_insulator_anions": 2.125, "bonds_to_insulator_cations": 0.312, "bonds_along_the_face": 0.0, "share_with_under_four_bonds": 0.062}, "largest_force_left_ev_angstrom": 0.122, "quench_ps": 13.8, "structure_from_learned_potential": {"lattice_angstrom": [[11.782, 0.0, 0.0], [0.0, 11.782, 0.0], [0.0, 0.0, 33.376]], "sites_fractional": [["Ga", 0.9857, 0.9876, 0.4362], ["In", 0.2745, 0.2637, 0.4454], ["Ga", 0.0147, 0.5132, 0.4412], ["In", 0.2535, 0.729, 0.4543], ["Ga", 0.4717, 0.9817, 0.4425], ["In", 0.8078, 0.3041, 0.4448], ["Ga", 0.4924, 0.4822, 0.4375], ["In", 0.7611, 0.752, 0.4336], ["As", 0.1219, 0.3716, 0.4008], ["As", 0.3822, 0.124, 0.3973], ["As", 0.1269, 0.8647, 0.4024], ["As", 0.3825, 0.624, 0.3997], ["As", 0.627, 0.367, 0.3995], ["As", 0.8889, 0.1386, 0.3983], ["As", 0.6076, 0.875, 0.3987], ["As", 0.894, 0.621, 0.394], ["Ga", 0.0056, 0.2528, 0.353], ["In", 0.2468, 0.9966, 0.3542], ["Ga", 0.0063, 0.7547, 0.3536], ["In", 0.25, 0.4999, 0.3539], ["Ga", 0.5034, 0.2467, 0.3536], ["In", 0.7491, 0.0039, 0.3553], ["Ga", 0.4972, 0.7495, 0.3538], ["In", 0.7492, 0.4986, 0.3525], ["As", 0.1151, 0.125, 0.3089], ["As", 0.385, 0.375, 0.3089], ["As", 0.1151, 0.625, 0.3089], ["As", 0.385, 0.875, 0.3089], ["As", 0.6151, 0.125, 0.3089], ["As", 0.885, 0.375, 0.3089], ["As", 0.6151, 0.625, 0.3089], ["As", 0.885, 0.875, 0.3089], ["Ga", 0.0, 0.0, 0.2647], ["In", 0.25, 0.25, 0.2647], ["Ga", 0.0, 0.5, 0.2647], ["In", 0.25, 0.75, 0.2647], ["Ga", 0.5, 0.0, 0.2647], ["In", 0.75, 0.25, 0.2647], ["Ga", 0.5, 0.5, 0.2647], ["In", 0.75, 0.75, 0.2647], ["As", 0.1151, 0.375, 0.2206], ["As", 0.385, 0.125, 0.2206], ["As", 0.1151, 0.875, 0.2206], ["As", 0.385, 0.625, 0.2206], ["As", 0.6151, 0.375, 0.2206], ["As", 0.885, 0.125, 0.2206], ["As", 0.6151, 0.875, 0.2206], ["As", 0.885, 0.625, 0.2206], ["Ga", 0.0, 0.25, 0.1765], ["In", 0.25, 0.0, 0.1765], ["Ga", 0.0, 0.75, 0.1765], ["In", 0.25, 0.5, 0.1765], ["Ga", 0.5, 0.25, 0.1765], ["In", 0.75, 0.0, 0.1765], ["Ga", 0.5, 0.75, 0.1765], ["In", 0.75, 0.5, 0.1765], ["As", 0.1151, 0.125, 0.1324], ["As", 0.385, 0.375, 0.1324], ["As", 0.1151, 0.625, 0.1324], ["As", 0.385, 0.875, 0.1324], ["As", 0.6151, 0.125, 0.1324], ["As", 0.885, 0.375, 0.1324], ["As", 0.6151, 0.625, 0.1324], ["As", 0.885, 0.875, 0.1324], ["Ga", 0.0051, 0.9924, 0.0891], ["In", 0.2468, 0.2549, 0.0882], ["Ga", 0.9973, 0.502, 0.0874], ["In", 0.2465, 0.7547, 0.0865], ["Ga", 0.5019, 0.0012, 0.0885], ["In", 0.7414, 0.2591, 0.0885], ["Ga", 0.4942, 0.5058, 0.0886], ["In", 0.7639, 0.7397, 0.0876], ["As", 0.1289, 0.3963, 0.0442], ["As", 0.3833, 0.1234, 0.0451], ["As", 0.1124, 0.8742, 0.0375], ["As", 0.3878, 0.635, 0.043], ["As", 0.6043, 0.3835, 0.0427], ["As", 0.8851, 0.1248, 0.0505], ["As", 0.637, 0.8842, 0.0445], ["As", 0.8722, 0.6036, 0.0395], ["Ga", 0.0167, 0.2463, 0.0158], ["In", 0.2368, 0.028, 0.9969], ["Ga", 0.0132, 0.7103, 0.0007], ["In", 0.2669, 0.5184, 0.9894], ["Ga", 0.4699, 0.2723, 0.0017], ["In", 0.7798, 0.9998, 0.9986], ["Ga", 0.5232, 0.7563, 0.0048], ["In", 0.6822, 0.5089, 0.9839], ["O", 0.5047, 0.2666, 0.5444], ["Sc", 0.8184, 0.0513, 0.7776], ["O", 0.0128, 0.0136, 0.7814], ["Sc", 0.2336, 0.3234, 0.7499], ["O", 0.2643, 0.3044, 0.8626], ["Y", 0.8987, 0.9296, 0.7002], ["O", 0.1465, 0.8372, 0.9185], ["O", 0.7015, 0.6953, 0.7981], ["O", 0.7862, 0.2655, 0.5052], ["O", 0.8251, 0.3144, 0.7772], ["O", 0.7449, 0.8984, 0.671], ["O", 0.2374, 0.9076, 0.7401], ["O", 0.782, 0.5594, 0.5536], ["O", 0.7825, 0.6149, 0.6385], ["Sc", 0.3931, 0.9574, 0.6164], ["O", 0.1946, 0.9067, 0.5227], ["Sc", 0.2368, 0.9527, 0.8906], ["Sc", 0.6598, 0.76, 0.6488], ["O", 0.6053, 0.0693, 0.9068], ["O", 0.4077, 0.8966, 0.887], ["Y", 0.4226, 0.5043, 0.667], ["Sc", 0.6355, 0.6454, 0.5216], ["O", 0.0574, 0.4332, 0.554], ["O", 0.414, 0.9995, 0.558], ["Sc", 0.0984, 0.6196, 0.7228], ["O", 0.1218, 0.6243, 0.9731], ["Sc", 0.4056, 0.9108, 0.752], ["Sc", 0.3584, 0.8521, 0.5268], ["Y", 0.1815, 0.3782, 0.6017], ["O", 0.4667, 0.9881, 0.8014], ["Sc", 0.6539, 0.5897, 0.8444], ["O", 0.2115, 0.7073, 0.689], ["O", 0.7352, 0.6728, 0.7147], ["O", 0.6717, 0.3528, 0.9493], ["O", 0.3677, 0.3732, 0.9783], ["O", 0.3689, 0.3549, 0.7062], ["Sc", 0.6634, 0.3559, 0.8042], ["Sc", 0.351, 0.177, 0.6814], ["Sc", 0.7479, 0.2477, 0.7232], ["O", 0.5447, 0.4764, 0.8101], ["Sc", 0.5141, 0.8608, 0.8385], ["O", 0.5823, 0.6507, 0.9667], ["O", 0.3059, 0.8129, 0.5924], ["Y", 0.1078, 0.8497, 0.7806], ["Sc", 0.5998, 0.2495, 0.908], ["O", 0.9362, 0.7731, 0.9554], ["Sc", 0.8504, 0.7176, 0.758], ["O", 0.1156, 0.5948, 0.4724], ["O", 0.8356, 0.0025, 0.9413], ["O", 0.4804, 0.1113, 0.646], ["O", 0.6803, 0.9226, 0.8467], ["O", 0.5441, 0.8897, 0.6291], ["O", 0.6421, 0.0812, 0.578], ["O", 0.3794, 0.8773, 0.4674], ["O", 0.9923, 0.0269, 0.4903], ["O", 0.5349, 0.8422, 0.7185], ["O", 0.1293, 0.4535, 0.7332], ["Sc", 0.1179, 0.851, 0.5758], ["O", 0.7602, 0.733, 0.4955], ["O", 0.0248, 0.6031, 0.8895], ["O", 0.1608, 0.9335, 0.8379], ["Y", 0.8842, 0.304, 0.8408], ["O", 0.5283, 0.6921, 0.8685], ["Sc", 0.5126, 0.1411, 0.7776], ["O", 0.529, 0.636, 0.634], ["O", 0.9934, 0.3239, 0.8914], ["Y", 0.5945, 0.2248, 0.6146], ["O", 0.2168, 0.5837, 0.8575], ["Y", 0.3992, 0.6472, 0.5814], ["Sc", 0.4687, 0.0064, 0.9336], ["Y", 0.598, 0.0102, 0.687], ["O", 0.0265, 0.256, 0.6273], ["O", 0.3003, 0.0579, 0.936], ["Sc", 0.8836, 0.646, 0.9176], ["Sc", 0.141, 0.4111, 0.874], ["O", 0.2055, 0.1879, 0.7127], ["O", 0.0788, 0.8211, 0.6345], ["O", 0.5377, 0.5351, 0.5592], ["Sc", 0.983, 0.4012, 0.7599], ["O", 0.9094, 0.433, 0.4711], ["Sc", 0.018, 0.0294, 0.843], ["Sc", 0.0523, 0.6089, 0.8281], ["O", 0.1162, 0.1517, 0.9866], ["O", 0.3945, 0.3822, 0.4669], ["O", 0.9327, 0.5672, 0.7452], ["Sc", 0.8648, 0.2789, 0.6425], ["Sc", 0.1737, 0.882, 0.6828], ["Sc", 0.7609, 0.0467, 0.8843], ["O", 0.2951, 0.687, 0.5165], ["Y", 0.6715, 0.1289, 0.518], ["O", 0.7227, 0.9566, 0.5211], ["O", 0.9564, 0.8336, 0.553], ["O", 0.9393, 0.2746, 0.9682], ["O", 0.6714, 0.1026, 0.7503], ["Sc", 0.8573, 0.5528, 0.6877], ["O", 0.8862, 0.1189, 0.7264], ["Sc", 0.4664, 0.4193, 0.7527], ["Sc", 0.1318, 0.1155, 0.6347], ["O", 0.4922, 0.5679, 0.7253], ["Sc", 0.1298, 0.0572, 0.5224], ["O", 0.8276, 0.5165, 0.9468], ["O", 0.3269, 0.4642, 0.79], ["Sc", 0.8023, 0.8089, 0.837], ["Sc", 0.6237, 0.9054, 0.5703], ["Sc", 0.0619, 0.1231, 0.7368], ["Sc", 0.3419, 0.2902, 0.9246], ["Sc", 0.4665, 0.7149, 0.923], ["Y", 0.8844, 0.6915, 0.586], ["Sc", 0.8629, 0.883, 0.5067], ["O", 0.5199, 0.7716, 0.5439], ["O", 0.0974, 0.6625, 0.5754], ["O", 0.271, 0.0019, 0.6553], ["O", 0.1119, 0.0379, 0.5818], ["O", 0.474, 0.8537, 0.9633], ["Sc", 0.4073, 0.1385, 0.5248], ["Y", 0.6603, 0.5043, 0.6069], ["Sc", 0.4514, 0.424, 0.5238], ["O", 0.4371, 0.7558, 0.7911], ["Sc", 0.0715, 0.2209, 0.9326], ["O", 0.3857, 0.26, 0.7807], ["Sc", 0.581, 0.6998, 0.7468], ["O", 0.7255, 0.786, 0.592], ["Y", 0.8776, 0.4038, 0.5379], ["O", 0.0199, 0.4446, 0.8205], ["O", 0.3286, 0.6273, 0.9361], ["O", 0.5159, 0.083, 0.4834], ["Sc", 0.9825, 0.9176, 0.9253], ["O", 0.7758, 0.344, 0.5975], ["O", 0.8712, 0.8856, 0.4461], ["O", 0.54, 0.3922, 0.6368], ["O", 0.8516, 0.3788, 0.6923], ["O", 0.4676, 0.3492, 0.8923], ["O", 0.8635, 0.1114, 0.8337], ["O", 0.0022, 0.7878, 0.7263], ["O", 0.5679, 0.2377, 0.8293], ["O", 0.4446, 0.0693, 0.7249], ["O", 0.056, 0.0196, 0.6833], ["O", 0.9117, 0.9148, 0.8714], ["O", 0.2526, 0.1715, 0.5011], ["Sc", 0.3182, 0.6211, 0.8076], ["O", 0.0732, 0.0647, 0.901], ["O", 0.4808, 0.1913, 0.9531], ["O", 0.2723, 0.5351, 0.6275], ["Sc", 0.1721, 0.6683, 0.9164], ["O", 0.9507, 0.7388, 0.8109], ["O", 0.7727, 0.6874, 0.8765], ["Sc", 0.1629, 0.5655, 0.5303], ["O", 0.1672, 0.667, 0.7833], ["O", 0.0158, 0.585, 0.6659], ["Sc", 0.1437, 0.6584, 0.6363], ["O", 0.1811, 0.356, 0.9312], ["O", 0.0752, 0.2601, 0.7721], ["O", 0.7514, 0.44, 0.8483], ["O", 0.5584, 0.5366, 0.4836], ["Sc", 0.8343, 0.3494, 0.9313], ["O", 0.607, 0.3235, 0.747], ["O", 0.7721, 0.2269, 0.8925], ["O", 0.7228, 0.1876, 0.6649], ["O", 0.3014, 0.4668, 0.5506], ["O", 0.8152, 0.8899, 0.7636], ["Sc", 0.4107, 0.344, 0.834], ["O", 0.2622, 0.2305, 0.6281]]}, "structure_after_r2scan": {"lattice_angstrom": [[11.782, 0.0, 0.0], [0.0, 11.782, 0.0], [0.0, 0.0, 33.376]], "sites_fractional": [["Ga", 0.9792, 0.9857, 0.4352], ["In", 0.2698, 0.2621, 0.4444], ["Ga", 0.009, 0.5115, 0.4403], ["In", 0.2461, 0.7289, 0.4547], ["Ga", 0.465, 0.9796, 0.4419], ["In", 0.8042, 0.3019, 0.444], ["Ga", 0.4872, 0.4811, 0.4363], ["In", 0.7566, 0.7498, 0.4335], ["As", 0.1178, 0.3697, 0.4002], ["As", 0.3797, 0.1238, 0.3965], ["As", 0.1223, 0.8631, 0.4023], ["As", 0.3784, 0.6256, 0.3997], ["As", 0.6231, 0.3639, 0.3992], ["As", 0.8855, 0.1383, 0.3973], ["As", 0.6029, 0.8724, 0.3986], ["As", 0.8901, 0.6207, 0.3934], ["Ga", 0.0038, 0.2517, 0.3525], ["In", 0.2446, 0.9944, 0.3544], ["Ga", 0.0043, 0.7535, 0.3534], ["In", 0.2488, 0.4988, 0.3544], ["Ga", 0.5014, 0.2456, 0.3533], ["In", 0.7461, 0.0007, 0.3558], ["Ga", 0.4946, 0.7472, 0.3537], ["In", 0.7463, 0.4959, 0.3528], ["As", 0.1151, 0.125, 0.3089], ["As", 0.385, 0.375, 0.3089], ["As", 0.1151, 0.625, 0.3089], ["As", 0.385, 0.875, 0.3089], ["As", 0.6151, 0.125, 0.3089], ["As", 0.885, 0.375, 0.3089], ["As", 0.6151, 0.625, 0.3089], ["As", 0.885, 0.875, 0.3089], ["Ga", 0.0, 0.0, 0.2647], ["In", 0.25, 0.25, 0.2647], ["Ga", 0.0, 0.5, 0.2647], ["In", 0.25, 0.75, 0.2647], ["Ga", 0.5, 0.0, 0.2647], ["In", 0.75, 0.25, 0.2647], ["Ga", 0.5, 0.5, 0.2647], ["In", 0.75, 0.75, 0.2647], ["As", 0.1151, 0.375, 0.2206], ["As", 0.385, 0.125, 0.2206], ["As", 0.1151, 0.875, 0.2206], ["As", 0.385, 0.625, 0.2206], ["As", 0.6151, 0.375, 0.2206], ["As", 0.885, 0.125, 0.2206], ["As", 0.6151, 0.875, 0.2206], ["As", 0.885, 0.625, 0.2206], ["Ga", 0.0, 0.25, 0.1765], ["In", 0.25, 0.0, 0.1765], ["Ga", 0.0, 0.75, 0.1765], ["In", 0.25, 0.5, 0.1765], ["Ga", 0.5, 0.25, 0.1765], ["In", 0.75, 0.0, 0.1765], ["Ga", 0.5, 0.75, 0.1765], ["In", 0.75, 0.5, 0.1765], ["As", 0.1151, 0.125, 0.1324], ["As", 0.385, 0.375, 0.1324], ["As", 0.1151, 0.625, 0.1324], ["As", 0.385, 0.875, 0.1324], ["As", 0.6151, 0.125, 0.1324], ["As", 0.885, 0.375, 0.1324], ["As", 0.6151, 0.625, 0.1324], ["As", 0.885, 0.875, 0.1324], ["Ga", 0.0029, 0.9925, 0.0889], ["In", 0.2481, 0.2539, 0.0873], ["Ga", 0.9971, 0.5019, 0.0872], ["In", 0.2457, 0.7547, 0.0864], ["Ga", 0.5014, 0.0012, 0.0878], ["In", 0.7411, 0.2591, 0.0881], ["Ga", 0.4942, 0.5047, 0.088], ["In", 0.7631, 0.7398, 0.087], ["As", 0.1261, 0.3937, 0.0436], ["As", 0.3822, 0.1207, 0.043], ["As", 0.1046, 0.8693, 0.0376], ["As", 0.3869, 0.6346, 0.043], ["As", 0.5982, 0.3772, 0.0419], ["As", 0.8814, 0.122, 0.0499], ["As", 0.6331, 0.8821, 0.0433], ["As", 0.8671, 0.5973, 0.0397], ["Ga", 0.0133, 0.2425, 0.0149], ["In", 0.229, 0.0217, 0.9983], ["Ga", 0.0038, 0.7049, 0.9998], ["In", 0.2611, 0.522, 0.9905], ["Ga", 0.4622, 0.2692, 0.9972], ["In", 0.7728, 0.9997, 0.9975], ["Ga", 0.5211, 0.7521, 0.0028], ["In", 0.6633, 0.496, 0.9805], ["O", 0.498, 0.2646, 0.5428], ["Sc", 0.8068, 0.0452, 0.7763], ["O", 0.9995, 0.0084, 0.7801], ["Sc", 0.2199, 0.3192, 0.7482], ["O", 0.2545, 0.3119, 0.8623], ["Y", 0.8867, 0.9238, 0.6986], ["O", 0.1302, 0.8227, 0.9146], ["O", 0.6897, 0.6901, 0.797], ["O", 0.7797, 0.263, 0.504], ["O", 0.8116, 0.3085, 0.7756], ["O", 0.7325, 0.893, 0.6696], ["O", 0.2245, 0.9013, 0.7391], ["O", 0.7717, 0.5553, 0.5521], ["O", 0.7707, 0.6121, 0.6367], ["Sc", 0.3825, 0.9565, 0.6149], ["O", 0.1846, 0.8989, 0.5198], ["Sc", 0.2234, 0.9407, 0.8897], ["Sc", 0.6474, 0.7556, 0.6468], ["O", 0.5927, 0.064, 0.9061], ["O", 0.3971, 0.8875, 0.8852], ["Y", 0.4104, 0.5004, 0.6653], ["Sc", 0.6268, 0.6447, 0.5206], ["O", 0.0484, 0.4303, 0.5526], ["O", 0.4034, 0.9985, 0.5563], ["Sc", 0.0848, 0.6156, 0.7214], ["O", 0.1138, 0.6207, 0.9732], ["Sc", 0.3933, 0.9055, 0.7507], ["Sc", 0.351, 0.8498, 0.5261], ["Y", 0.1738, 0.374, 0.5995], ["O", 0.4566, 0.9823, 0.7999], ["Sc", 0.6416, 0.5822, 0.8429], ["O", 0.1989, 0.7014, 0.6875], ["O", 0.7218, 0.6672, 0.7135], ["O", 0.6555, 0.3348, 0.9484], ["O", 0.3689, 0.3839, 0.9771], ["O", 0.3554, 0.3501, 0.704], ["Sc", 0.6498, 0.3499, 0.8024], ["Sc", 0.3379, 0.1699, 0.6803], ["Sc", 0.7356, 0.2412, 0.7219], ["O", 0.533, 0.4717, 0.807], ["Sc", 0.5035, 0.8534, 0.8368], ["O", 0.5734, 0.6442, 0.9644], ["O", 0.2979, 0.8123, 0.59], ["Y", 0.094, 0.8446, 0.7795], ["Sc", 0.5843, 0.2425, 0.9028], ["O", 0.9257, 0.7609, 0.9536], ["Sc", 0.8366, 0.7127, 0.7568], ["O", 0.1105, 0.5931, 0.4711], ["O", 0.8268, 0.9963, 0.9398], ["O", 0.4684, 0.1061, 0.6446], ["O", 0.6693, 0.9139, 0.8463], ["O", 0.533, 0.8857, 0.6274], ["O", 0.6315, 0.0787, 0.5774], ["O", 0.372, 0.8753, 0.4662], ["O", 0.9835, 0.024, 0.4895], ["O", 0.5227, 0.8374, 0.7171], ["O", 0.1155, 0.4486, 0.7319], ["Sc", 0.1082, 0.8464, 0.5738], ["O", 0.754, 0.7332, 0.4952], ["O", 0.0153, 0.581, 0.8894], ["O", 0.1485, 0.9279, 0.836], ["Y", 0.8702, 0.2969, 0.8395], ["O", 0.5191, 0.6866, 0.8667], ["Sc", 0.4998, 0.1358, 0.7761], ["O", 0.5178, 0.632, 0.6324], ["O", 0.9826, 0.3092, 0.8897], ["Y", 0.5819, 0.221, 0.6138], ["O", 0.2047, 0.5836, 0.8553], ["Y", 0.3893, 0.6459, 0.5803], ["Sc", 0.4543, 0.9969, 0.9318], ["Y", 0.5857, 0.004, 0.6859], ["O", 0.0129, 0.2487, 0.6255], ["O", 0.2853, 0.0272, 0.9383], ["Sc", 0.8733, 0.6301, 0.9173], ["Sc", 0.1213, 0.409, 0.8745], ["O", 0.1917, 0.1834, 0.7108], ["O", 0.0706, 0.8171, 0.6328], ["O", 0.5276, 0.5345, 0.5576], ["Sc", 0.9698, 0.3969, 0.7589], ["O", 0.905, 0.4299, 0.4702], ["Sc", 0.0066, 0.0237, 0.8423], ["Sc", 0.0401, 0.6033, 0.8271], ["O", 0.1155, 0.1509, 0.9862], ["O", 0.3891, 0.3809, 0.4651], ["O", 0.919, 0.5622, 0.7434], ["Sc", 0.8516, 0.2735, 0.6412], ["Sc", 0.1624, 0.8779, 0.6815], ["Sc", 0.748, 0.0386, 0.8834], ["O", 0.2895, 0.6822, 0.5162], ["Y", 0.6617, 0.1303, 0.5178], ["O", 0.7139, 0.9576, 0.5199], ["O", 0.9455, 0.832, 0.5523], ["O", 0.9324, 0.2635, 0.9672], ["O", 0.6589, 0.0959, 0.7488], ["Sc", 0.8439, 0.5481, 0.6863], ["O", 0.8735, 0.1135, 0.7249], ["Sc", 0.4538, 0.4136, 0.7504], ["Sc", 0.1196, 0.1108, 0.633], ["O", 0.4799, 0.5627, 0.7232], ["Sc", 0.1236, 0.0513, 0.5204], ["O", 0.8114, 0.501, 0.9453], ["O", 0.3145, 0.4608, 0.7876], ["Sc", 0.7914, 0.7991, 0.837], ["Sc", 0.6141, 0.9037, 0.5687], ["Sc", 0.0487, 0.1173, 0.7354], ["Sc", 0.3359, 0.313, 0.9223], ["Sc", 0.4561, 0.7102, 0.9211], ["Y", 0.873, 0.6885, 0.584], ["Sc", 0.8552, 0.8852, 0.5058], ["O", 0.5113, 0.7709, 0.5422], ["O", 0.0884, 0.6601, 0.5736], ["O", 0.26, 0.9988, 0.6544], ["O", 0.1058, 0.0322, 0.5797], ["O", 0.4696, 0.8471, 0.9616], ["Sc", 0.3988, 0.1373, 0.5234], ["Y", 0.649, 0.5009, 0.6052], ["Sc", 0.4435, 0.4222, 0.5225], ["O", 0.4252, 0.7503, 0.7891], ["Sc", 0.0655, 0.2127, 0.9318], ["O", 0.3725, 0.2558, 0.7793], ["Sc", 0.5672, 0.6942, 0.7455], ["O", 0.7139, 0.7817, 0.5899], ["Y", 0.8686, 0.4, 0.5372], ["O", 0.005, 0.4397, 0.819], ["O", 0.319, 0.621, 0.9347], ["O", 0.5078, 0.0817, 0.4824], ["Sc", 0.9709, 0.9069, 0.9236], ["O", 0.7639, 0.3401, 0.5961], ["O", 0.8653, 0.8839, 0.4446], ["O", 0.528, 0.3894, 0.6348], ["O", 0.8371, 0.3743, 0.6904], ["O", 0.463, 0.3608, 0.8886], ["O", 0.8512, 0.1043, 0.8326], ["O", 0.9897, 0.7819, 0.7248], ["O", 0.5547, 0.2327, 0.8289], ["O", 0.4313, 0.0642, 0.7236], ["O", 0.0441, 0.0139, 0.6819], ["O", 0.9008, 0.9073, 0.8698], ["O", 0.2447, 0.1677, 0.4993], ["Sc", 0.3041, 0.6178, 0.8053], ["O", 0.0647, 0.054, 0.9003], ["O", 0.452, 0.1925, 0.9466], ["O", 0.2612, 0.5325, 0.6252], ["Sc", 0.1612, 0.6572, 0.9153], ["O", 0.9387, 0.7324, 0.8097], ["O", 0.7656, 0.6741, 0.8753], ["Sc", 0.1553, 0.561, 0.5291], ["O", 0.1527, 0.6611, 0.7812], ["O", 0.0023, 0.5808, 0.6644], ["Sc", 0.1306, 0.6533, 0.6349], ["O", 0.1674, 0.3572, 0.9309], ["O", 0.062, 0.2554, 0.7704], ["O", 0.7374, 0.4319, 0.8464], ["O", 0.5524, 0.5356, 0.4823], ["Sc", 0.8198, 0.3322, 0.9314], ["O", 0.5925, 0.3138, 0.7455], ["O", 0.758, 0.2194, 0.8903], ["O", 0.7108, 0.1828, 0.6634], ["O", 0.2916, 0.4594, 0.5487], ["O", 0.8042, 0.8846, 0.7613], ["Sc", 0.3978, 0.3447, 0.8316], ["O", 0.2501, 0.2247, 0.626]]}, "definitions": "The barrier for holes is the channel's valence edge less the insulator's, and that for electrons is the insulator's conduction edge less the channel's. By our own rule, the glass's valence edge passes over one filled level for every 20 anions, which in oxides usually puts it 0.2 to 0.7 eV under the highest, and with nitrogen can put it further. Its conduction edge passes over up to as many empty levels that are spread over fewer than ten atoms.", "run_times": ["r²SCAN and HSE06 on the channel's crystal in our DFT code (8 atoms): 279 s on 16 vCPUs (AMD EPYC).", "melt, quench and vibrations of the glass with PET-MAD, 6 runs (100 atoms): 1,062 to 2,041 s each on 4 vCPUs (AMD EPYC, Intel Xeon).", "r²SCAN relaxation of the glass in our DFT code, 6 runs (100 atoms): 71 to 405 s each on 16 vCPUs (AMD EPYC, Intel Xeon).", "levels of the glass in our DFT code, once with HSE06 and twice with dielectric-dependent PBE0, 6 runs (100 atoms): 217 to 459 s each on 16 vCPUs (AMD EPYC, Intel Xeon).", "melt and quench of the insulator on the channel with PET-MAD, 10 runs (250 atoms): 659 to 1,429 s each on 16 vCPUs (AMD EPYC, Intel Xeon).", "r²SCAN relaxation of the stack in our DFT code, 10 runs (250 atoms): 231 to 443 s each on 16 vCPUs (AMD EPYC, Intel Xeon)."]}